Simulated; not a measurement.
{"formula": "Na3BP2", "space_group": "P2_1/c", "property": "point defect", "of": {"defect": "Ni on Na's site", "site": ["Na", "4e", 0.2628, 0.7144, 0.1823]}, "method": {"name": "r²SCAN supercell at one k-point, searched from several starting structures in PBEsol, corrected for its size, and set against HSE06's band edges", "program": "VASP 6.6.1, with our DFT code for the band edges and the permittivity, and pydefect 0.10.1 for the correction", "known_error": "Twenty-nine levels of Ti to Cu, nearly all in tetrahedral semiconductors, were 0.2 eV from measured ones on average, but both in gaps of over 3.5 eV were 0.8 too high; formation energies were 0.5 eV off for Schottky and Frenkel pairs, nearly all in halides, and a like calculation of neutral oxygen vacancies was 0.8 eV off."}, "notes": ["Where Ni has a partly filled d or f shell, its levels are less sure, since r²SCAN misplaces such a shell.", "The remaining notes are on the crystal's structure and ground state.", "The gap in r²SCAN is typically 20 to 30% too narrow, by our tests."], "caution": "Some of these results are doubtful; see the notes after them.", "structure": {"cell": {"a": 6.97, "b": 9.227, "c": 9.112, "beta": 110.91}, "sites": [["Na", "4e", 0.2226, 0.0258, 0.3898], ["Na", "4e", 0.2417, 0.0676, 0.9761], ["Na", "4e", 0.2628, 0.7144, 0.1823], ["B", "4e", 0.226, 0.1715, 0.6821], ["P", "4e", 0.002, 0.7241, 0.3644], ["P", "4e", 0.4475, 0.0605, 0.732]], "relaxed_in": "r²SCAN", "starting_structure": "a measured one from the Crystallography Open Database"}, "values": {"host_band_gap_eV": 2.61, "stable_charges": [1, 0, -1], "transition_levels": [{"charges": "+1/0", "above_valence_band_eV": 0.79, "below_conduction_band_eV": 1.81}, {"charges": "0/-1", "above_valence_band_eV": 1.61, "below_conduction_band_eV": 0.99}], "formation_energy_with_fermi_level_at_valence_band_top_eV": {"+3": 1.99, "+2": 1.35, "+1": 1.19, "0": 1.98, "-1": 3.6, "-2": 6.4, "-3": 9.51}, "formation_energy_with_fermi_level_in_mid_gap_eV": 1.98, "growth_for_these_energies": {"favours_the_defect": "most", "chemical_potentials_from_elements_at_0_K_eV": {"Ni": -0.55, "Na": -0.39}, "in_equilibrium_with": ["the phases into which the crystal would decompose, in its place", "solid BP from the Materials Project", "solid Na₃P from the Materials Project", "solid B₆P from the Materials Project", "solid NaNi₂P₂ (structure by analogy)"]}, "unpaired_electrons": {"+1": 2, "0": 1, "-1": 0}, "capture_of_a_carrier": {"charge_before": -1, "captures": "hole", "zero_phonon_line_eV": 1.62, "relaxation_energy_eV": 0.34, "mean_phonon_energy_meV": 52, "huang_rhys_factor": 6.4, "classical_barrier_to_nonradiative_capture_eV": 1.21, "emission_peak_if_radiative_eV": 1.28, "emission_width_at_300_K_eV": 0.36}}, "ground_state": {"method": "r²SCAN", "program": "our DFT code", "energy_above_hull_meV_per_atom": 6, "magnetic_order": "none"}, "notes_on_the_results": {"notes": ["Charges from +3 to −3 were calculated, in a supercell of 72 atoms whose images lie 11.6 Å apart. There, at one mean-value k-point, away from Γ, VASP relaxed 38 defect structures with PBEsol, and then, with r²SCAN, the best at each charge that the defect held. A relaxation stops, often at its first step in the second functional, once it is predicted to gain under 4 meV more in the first or 8 meV in the second, and that gain is counted. One that runs out of steps may have up to 50 meV left. The size correction (after Kumagai and Oba) uses a static permittivity of 7.0 to 12.3 by axis. Of three sites it is on the one that is lowest at a charge of +1, by 0.23 and 0.42 eV in PBEsol. Its other charges were started only there, and on another site its levels may differ.", "Aligned by the mean electrostatic potential, HSE06's valence-band top lies 0.24 eV below r²SCAN's, and its conduction-band bottom 0.06 eV above r²SCAN's, whose gap is 2.31 eV with the supercell's settings. Unless it is said below, a deep level stays put while those edges move, so its depth changes by that edge's shift.", "At a charge of +1, with two unpaired electrons and 78% of the atoms' spin on one Ni, it has 4 P at 2.38 Å and 1 Na at 3.59 Å, where Na had 4 P at 2.81 to 2.87 Å and 1 Na at 3.40 Å. At a charge of 0, with one unpaired electron and 91% of the atoms' spin on one Ni, it has 4 P at 2.40 to 2.46 Å and 1 Na at 3.47 Å, where Na had 4 P at 2.81 to 2.87 Å and 1 Na at 3.40 Å. At a charge of −1, it has 4 P at 2.32 to 2.40 Å and 1 Na at 3.48 Å, where Na had 4 P at 2.81 to 2.87 Å and 1 Na at 3.40 Å.", "These energies put the crystal 6 meV per atom above its competing phases of other formulas, which is within the functional's error, so it is taken as level with them, which narrows the chemical potentials' range or fixes them.", "At a charge of −1 the defect can capture a hole from the valence-band top, which frees 1.62 eV. The atoms then move, by 2.2 amu^½ Å in mass-weighted distance, and give 0.34 eV to phonons, so the emission peaks at 1.28 eV. Of that relaxation, 0.19 eV is the correction for the cell's size, mostly for the ions' polarisation beyond it. The motion and its forces are only those within the cell. By the forces that set off that motion, the phonons' mean energy is 52 meV, and so the Huang–Rhys factor is 6.4. That makes the band 0.31 eV wide at half its height in the cold, and 0.36 eV at 300 K. The two states' parabolas cross 1.2 eV up, which is the classical barrier to capture without light. Any error in HSE06's gap passes into these energies. Stiff modes rule the phonons' mean energy, so the Huang–Rhys factor is a lower bound. This isn't the light of a transition within Ni's own d or f shells, which wasn't calculated. In our tests in GaN, this method's emission peaks were 0.15 to 0.9 eV too low.", "Only the nearest neighbours are listed, so longer bonds may be left out. HSE06 often makes so wide a gap too narrow, by a few tenths of an eV or, in the widest, by over 2 eV, so levels may lie further from one edge or both than is given, and one just inside the true gap may be missed. The edges' error also passes into the formation energies of charged states, and of those with a shallow or localised carrier.", "The remaining notes are on the crystal's structure and ground state.", "An estimate puts this formula's other structure higher. It rests on a stored DFT result in our DFT code's r²SCAN+rVV10, shifted by a fit to the scale of our DFT code's r²SCAN. Only the shift depends on a structure that a learned potential relaxed."]}, "run_times": {"this_property": ["Our DFT code, r²SCAN single point (24 atoms, 20 k-points): 23 s on 4 vCPUs (AMD EPYC 7R43).", "Our DFT code, HSE06 single point with band energies (24 atoms, 20 k-points, bands at 4 k-points): 3.0 min on 32 vCPUs (Intel Xeon).", "Our DFT code, r²SCAN single point with band energies (24 atoms, 40 k-points, bands at 4 k-points): 9 s on 16 vCPUs (AMD EPYC).", "Our DFT code, r²SCAN DFPT Γ-point phonons, permittivity and Born charges with their ground state (24 atoms, 24 k-points, further k-points of its own for the field's response): 60 s on 16 vCPUs (AMD EPYC).", "pydefect, finite-size charge corrections, 43 runs: 2 to 3 s each on 4 vCPUs (AMD EPYC), summing to 96 s.", "Its runs, timed or not, include those on the perfect crystal, and any on an element, but not those behind its hull of competing phases."]}}